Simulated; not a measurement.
{"formula": "Mn5GeB2", "space_group": "I4/mcm", "property": "electric field gradients and quadrupole couplings", "method": {"name": "r²SCAN", "program": "dft", "known_error": "In our tests on 74 crystals, none a known magnet or with a U, 83 quadrupole couplings lay typically 10% from the measured ones, but small ones can be far off, and in four salts with nearly degenerate d orbitals Fe's Mössbauer splittings were mostly 1.6 to 3 times too large."}, "notes": ["The gradients are for atoms at rest. Vzz is the tensor's principal value of largest size. A coupling is the size of eQVzz/h, for the isotope's tabulated quadrupole moment Q (Stone, IAEA, INDC(NDS)-0833, 2021). A site's number counts its element's sites in the structure's order.", "The gradients are those of the magnetic state, whose order, uneven filling of the orbitals or slight distortion can give a site a gradient or an asymmetry that the structure's symmetry forbids. Where it makes a site's atoms differ, the largest is given. An NQR line leaves out the hyperfine field of that order, which would split it.", "The remaining notes are on the crystal's structure and ground state.", "r²SCAN can give a metal moments that are too large, or that the real one lacks, and can choose the wrong order."], "caution": "Some of these results are doubtful; see the notes after them.", "structure": {"cell": {"a": 5.645, "c": 10.761}, "sites": [["Mn", "4c", 0, 0, 0], ["Mn", "16l", 0.1706, 0.6706, 0.1314], ["Ge", "4a", 0, 0, 0.25], ["B", "8h", 0.3818, 0.8818, 0]], "relaxed_in": "r²SCAN", "starting_structure": "a calculated one from the Alexandria database"}, "values": {"sites": {"Mn1": {"Vzz_1e21_V_per_m2": 1.51, "asymmetry": 0.0, "isotope": "55Mn", "quadrupole_coupling_size_MHz": 12.1, "highest_NQR_line_MHz": 3.62}, "Mn2": {"Vzz_1e21_V_per_m2": -1.9, "asymmetry": 0.35, "isotope": "55Mn", "quadrupole_coupling_size_MHz": 15.1, "highest_NQR_line_MHz": 4.44}, "Ge": {"Vzz_1e21_V_per_m2": 3.79, "asymmetry": 0.0, "isotope": "73Ge", "quadrupole_coupling_size_MHz": 18.0, "highest_NQR_line_MHz": 2.99}, "B": {"Vzz_1e21_V_per_m2": 0.36, "asymmetry": 0.3, "Vzz_axis": "at right angles to c (towards a neighbouring B)", "isotope": "11B", "quadrupole_coupling_size_MHz": 0.353, "highest_NQR_line_MHz": 0.179}}}, "ground_state": {"method": "r²SCAN", "program": "dft", "energy_above_hull_meV_per_atom": 53, "magnetic_order": "ferromagnetic"}, "notes_on_the_results": {"notes": ["By Löwdin's projections, B's p orbital along the axis of Vzz holds 0.89 electrons, and the two across it 1.00 each on average. These counts move charge from anions to cations, so they compare only between sites with like neighbours, and to about 0.03 electron. In our tests an imbalance of under 0.2 electron followed the gradient poorly.", "At Mn1, Mn2 and Ge, a coarser mesh of k-points may change the gradient by up to a quarter, or by 0.04 × 10²¹ V/m² where it is small."]}, "run_times": {"this_property": ["r²SCAN single point with electric field gradients, 2 runs (16 atoms, spin-polarised): 38 s (600 k-points) and 1.9 min (1,024 k-points) on 16 vCPUs (AMD EPYC).", "r²SCAN single point (16 atoms, 600 k-points, spin-polarised): 56 s on 16 vCPUs (AMD EPYC).", "Together these used 55 vCPU-minutes."]}}